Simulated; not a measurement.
{"material": "amorphous Si₅₅B₄₅ oxynitride with 10% N", "nominal_atomic_percent": {"B": 16.73, "N": 6.28, "O": 56.55, "Si": 20.44}, "how_its_cells_were_made": "The learned potential PET-MAD-S 1.6 cooled 6 melts of about 99 atoms (starting temperature 4200 to 4500 K) at 110 to 120 K/ps, with its pressure corrected to DFT's, to 45% of their starting temperature, and then to 300 K in a few ps. VASP, in r²SCAN+rVV10 without spin, then relaxed each glass's atoms and volume at 0 K. Springs kept the hot anions from pairing. So fast a quench leaves more disorder than a real glass has, and the composition may really crystallise or unmix.", "caution": "Some of these results are doubtful; see the notes after them.", "cell": "Number 6 of 6. One cell's values scatter about the glass's.", "atoms_in_the_cell": {"B": 16, "N": 6, "O": 55, "Si": 20}, "structure": {"method": "A learned potential's quench, last relaxed in r²SCAN+rVV10 by our DFT code.", "cubic_cell_side_angstrom": 11.201, "positions_angstrom": {"B": [[6.66, 7.92, 2.01], [8.5, 5.63, 8.25], [8.95, 1.84, 4.77], [9.2, 10.13, 9.42], [7.13, 1.84, 6.26], [9.85, 3.77, 1.37], [2.45, 3.07, 2.03], [7.06, 5.53, 2.55], [1.22, 4.5, 6.67], [2.81, 2.86, 6.99], [4.45, 4.75, 10.98], [4.65, 9.69, 6.97], [10.13, 6.87, 9.57], [6.52, 3.72, 0.81], [2.17, 9.92, 6.88], [6.86, 9.86, 5.71]], "N": [[4.54, 1.64, 10.28], [9.46, 5.21, 7.22], [5.9, 9.58, 6.51], [9.57, 0.79, 3.9], [3.43, 9.75, 7.42], [9.6, 2.6, 1.79]], "O": [[9.69, 2.76, 5.47], [1.03, 8.59, 3.92], [10.13, 10.3, 5.94], [9.47, 2.65, 8.25], [0.97, 9.6, 7.5], [7.61, 1.72, 4.91], [7.16, 4.4, 1.79], [9.25, 0.28, 9.29], [0.63, 9.31, 1.48], [7.19, 9.06, 1.49], [2.28, 4.37, 2.34], [10.71, 7.11, 2.28], [2.23, 0.06, 0.28], [5.24, 3.45, 8.22], [6.64, 2.37, 0.77], [7.38, 6.75, 2.01], [2.64, 2.63, 0.74], [2.83, 7.04, 2.42], [7.41, 3.21, 6.74], [9.76, 9.32, 8.47], [10.39, 7.8, 6.48], [3.63, 4.27, 10.02], [5.75, 4.34, 11.05], [5.39, 7.92, 2.53], [3.64, 8.7, 4.22], [8.8, 11.19, 1.39], [5.68, 5.17, 6.29], [1.26, 6.02, 0.6], [4.46, 0.75, 4.21], [3.18, 2.03, 5.99], [7.85, 0.88, 7.11], [0.13, 0.63, 1.82], [2.02, 10.4, 5.54], [7.8, 9.96, 4.83], [0.84, 5.79, 6.37], [6.56, 11.1, 11.15], [4.32, 6.08, 4.26], [4.91, 3.42, 4.47], [6.72, 5.38, 3.86], [8.61, 9.56, 10.52], [9.85, 9.37, 3.38], [10.06, 4.97, 0.93], [10.35, 7.25, 10.87], [11.17, 6.71, 8.71], [7.23, 5.19, 8.39], [5.72, 1.58, 6.32], [7.2, 1.88, 9.48], [2.35, 10.71, 2.92], [2.53, 4.17, 6.68], [2.84, 2.43, 8.3], [3.97, 5.61, 0.72], [8.85, 6.56, 9.21], [2.52, 2.13, 3.04], [4.27, 0.76, 1.6], [0.31, 3.55, 6.99]], "Si": [[10.91, 6.36, 0.86], [11.1, 8.58, 2.77], [1.26, 10.79, 1.48], [8.43, 1.43, 8.5], [7.8, 10.23, 0.56], [10.75, 6.37, 7.15], [3.47, 0.83, 2.99], [9.85, 3.52, 6.92], [6.25, 1.42, 10.69], [9.76, 1.02, 2.21], [2.57, 5.75, 1.49], [4.1, 7.4, 3.36], [5.4, 4.96, 4.72], [10.64, 9.29, 7.1], [2.27, 9.53, 4.25], [4.62, 2.0, 5.27], [6.38, 4.23, 7.41], [4.09, 2.94, 9.19], [9.37, 10.44, 4.53], [3.41, 1.24, 0.29]]}}, "density": {"method": "The volume that VASP's r²SCAN+rVV10 gave after the learned potential's quench.", "known_error": "It was 4% from the measured density (root mean square) in 45 oxide glasses and dense films.", "g_per_cm3": 2.01}, "thermal_conductivity": {"method": "Calculated by the harmonic theory of Allen and Feldman, in r²SCAN+rVV10 without spin, by our plane-wave PAW DFT code. That relaxed the cell's atoms again at its volume, to 0.003 eV/Å, and found its force constants by perturbation theory, at 500 eV and Γ. They were interpolated to 4×4×4 wavevectors, with the long-ranged forces of the Born charges. A mode's diffusivity sums its couplings to the others by the heat flux, and we gave that sum's delta function a Gaussian's standard deviation of 1.8 meV, which is four spacings of the lower half of the modes. The modes have Bose–Einstein statistics, and the structure is frozen at every temperature. Anharmonicity, the long free paths of sound waves, any electrons' heat and a film's interfaces are left out.", "known_error": "It usually reads low, and it failed its check on films. For about 55 bulk oxide glasses at room temperature, it gave a median 0.8 of the measured value, and 0.65 to 1.1 for eight in ten. About a quarter of those were measured as diffusivities, which we multiplied by our own heat capacities. For 19 oxide and nitride films the median was 0.8 too, but that range was 0.5 to 1.6, and it predicted the changes between one laboratory's films no better than assuming none. In–Zn and In–Ga–Zn oxides read 0.45 to 0.75, and no oxide of Hf or Zr could be checked. Other temperatures are nearly unchecked, and the cold values can be much lower still, as Si₃N₄'s was at 100 K.", "at_300_k_w_per_m_k": 0.663, "along_x_y_and_z_at_300_k_w_per_m_k": [0.671, 0.669, 0.651], "by_temperature_w_per_m_k": {"100 K": 0.325, "150 K": 0.448, "200 K": 0.539, "250 K": 0.609, "300 K": 0.663, "400 K": 0.743, "500 K": 0.795, "600 K": 0.831}}, "dielectric_response": {"method": "Perturbation theory in r²SCAN+rVV10 by our DFT code, on a shifted 2×2×2 mesh, with the ions' part from the harmonic modes at Γ. One soft mode can dominate that part in a cell.", "known_error": "These weren't themselves checked against measurements. In 356 oxide cells both constants were a median 2% above those of a method in VASP, whose static constant erred by about 25% against measured oxides. That one was 1.6 to 1.8 times too high for five of nine films with much La or Zr, and only 0.4 to 0.6 of the four highest measured constants, those of Nb₂O₅, SrTa₂O₆, LaLuO₃ and a bismuth borate.", "electronic_dielectric_constant": 2.2, "static_dielectric_constant": 3.76, "mean_born_charges_e": {"B": 2.12, "N": -1.85, "O": -1.59, "Si": 3.24}}, "notes_on_the_results": {"caution": ["In this cell, as last relaxed in r²SCAN+rVV10 by our DFT code, boron has only two neighbours within 2 Å at 3 of 16 sites. The learned potential's fast quench often leaves such atoms, which a real glass needn't have. In r²SCAN+rVV10, cells with them typically have a harmonic mode at 1,800 to 2,100 cm⁻¹, which cells without them lack."]}, "run_times": ["r²SCAN+rVV10 relaxation, perturbation theory with a field and Allen–Feldman sums in our DFT code (97 atoms): 368 s on 16 vCPUs (AMD EPYC)."]}